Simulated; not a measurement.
{"material": "WSiGeN₄ (N–Si–N–W–N–Ge–N from the bottom) on WSi₂N₄, antiparallel", "series": ["One layer on WSi₂N₄, antiparallel, on a common lattice: the upper layer changes", "WSiGeN₄ (N–Si–N–W–N–Ge–N from the bottom) on one layer, antiparallel, on a common lattice: the lower layer changes"], "method": "Plane-wave PAW DFT in VASP, with static nuclei and a dipole correction, for a free-standing stack. It's relaxed in r²SCAN+rVV10 at 550 eV and 15×15 k-points, and again in each of rev-vdW-DF2, optB86b-vdW and LDA, on that method's own lattice. The layers are strained to one lattice, at which their tensions cancel, so there is no moiré. HSE06-D3(BJ) gives single points on the r²SCAN+rVV10 structures, at 450 eV and 6×6 k-points. Levels are generalised Kohn–Sham ones, on the mesh and the lines of symmetry, or for HSE06 on its mesh and at the main method's edges and valleys. Spin–orbit coupling is left out unless it's named, and starts with spin were tried in r²SCAN+rVV10. Each layer's type of structure is assumed, and it may never have been made in that form. The whole upper layer is shifted along the cell's long diagonal, and at each shift only its mean place in the plane is held. Each stacking keeps its symmetry, which in the hollows is threefold. Barriers and stresses are read from a Fourier series through those energies and slopes. Real bilayers switch by moving their walls, so the barrier gives no coercive field. The FFT grids are set by hand, so that compared runs share them, and VASP warns wherever one is under its accurate size.", "definitions": "In the eclipsed stacking the facing anions lie over each other, and the hollow ones are a third and two thirds of the cell's long diagonal from it. A stacking's letters are its planes' sites from the bottom, with capitals for the anions and a space between layers. Two layers are parallel if the sites run the same way from the first plane of each to its second. The binding energy is against the layers alone on the same lattice, per area of one interface, and a spacing is between the facing planes of atoms. The potential's step is the electrostatic potential in the vacuum above less that below, and so is positive where the dipole points up. An electron's vacuum level is that much higher below than above. The polarisation is the dipole per area, which is ε₀ times the step. The moved electrons are those that cross the middle of a gap as the layers are put together.", "known_errors": ["Against measurements, r²SCAN+rVV10's mean absolute error, as a share of their mean, is 16% for the steps of BN's and four dichalcogenides' parallel stacks of 2 to 6 layers (chiefly Wang et al., arXiv:2108.07659, and Cao et al., arXiv:2407.20303; 14 values, mostly too low; 18% in changes between like cases, with 13 of 16 the right way; mark met); 2.8% for a BN bilayer's steps up to 1.7 GPa (arXiv:2609.30491; 5 values, mostly too high; 13% in changes between like cases, with 10 of 10 the right way; mark met); 6% for the splittings at K between the layers of WSe₂ (2 values; 36% in changes between like cases, with 1 of 1 the right way; mark met); 7% for bilayers' shear modes (10 values, mostly too low; 29% in changes between like cases, with 4 of 4 the right way; mark met); 6% for their breathing modes (7 values, mostly too low; 48% in changes between like cases, with 5 of 5 the right way; mark met); 51% for a shear wall's width in WS₂ (Weston et al., arXiv:1911.12664, who don't define it; 1 value, too high; mark missed); 0.3% for hexagonal layers' lattice constants, against their bulk crystals' (11 values, mostly too high; 2.2% in changes between like cases, with 53 of 53 the right way; mark met); 1.6% for the distances between layers' middles, against their bulk crystals' (13 values, mostly too high; 3.4% in changes between like cases, with 67 of 67 the right way; mark met). The marks are our own, and were set beforehand.", "Barriers and binding energies weren't checked against measurements. In an early sample of these bilayers, the bridge's energy differs from the RPA's by 6% (40 cases, and 30% at worst) in r²SCAN+rVV10, and by 77% (40 cases, mostly above, and 124% at worst) in HSE06-D3(BJ). Neither the RPA nor HSE06-D3(BJ) has its own spacings, on which that energy depends steeply.", "The LDA has no long-range dispersion. Its binding energies in an early sample of bilayers differ from r²SCAN+rVV10's by 34% (144 cases, mostly below, and 50% at worst).", "In an early sample, Quantum ESPRESSO differs from VASP by 7% (47 cases, mostly below, and at worst −9.9 against +1.9 mV) in the step, and 11% (56 cases, mostly below, and 18% at worst) in the bridge's energy. Each such percentage is the sum of the differences' sizes over the sum of the values'. A later case can differ by more than the sample's worst.", "A Janus layer's own step differs between the codes through Quantum ESPRESSO's potentials, which were made for PBE. In one MoSSe layer its step is 11% under VASP's with PseudoDojo's and 5% over with SG15's, while harder potentials move VASP's by under 2%.", "Band edges and gaps weren't checked against measurements. These methods' gaps, HSE06's included, are usually under a free layer's quasiparticle gap."], "layers_from_the_bottom": [{"layer": "WSi₂N₄", "structure": "of MoSi₂N₄'s type", "r²SCAN+rVV10": {"own_lattice_constant_A": 2.895, "strain_percent": 0.82, "size_of_its_own_step_V": 0.0}}, {"layer": "WSiGeN₄ (N–Si–N–W–N–Ge–N from the bottom)", "structure": "of MoSi₂N₄'s type", "r²SCAN+rVV10": {"own_lattice_constant_A": 2.945, "strain_percent": -0.88, "size_of_its_own_step_V": 0.553}}], "symmetry": "The two hollow stackings aren't related by symmetry, so they can differ in energy, and their dipoles needn't be opposite.", "lattice_constant_A": {"r²SCAN+rVV10": 2.919, "rev-vdW-DF2": 2.933, "optB86b-vdW": 2.932, "LDA": 2.908}, "binding_energy_in_the_lower_hollow_meV_per_A2": {"r²SCAN+rVV10": 30.23, "LDA": 13.26}, "stackings": {"first hollow": {"sites": "AbBcBbA BaAcAaB", "spacing_A": {"r²SCAN+rVV10": 2.879, "rev-vdW-DF2": 2.874, "optB86b-vdW": 2.867, "LDA": 2.828}, "potential's_step_mV": {"r²SCAN+rVV10": -554.1, "rev-vdW-DF2": -545.1, "optB86b-vdW": -542.9, "LDA": -537.9, "HSE06-D3(BJ)": -558.4}, "upward_force_left_on_the_upper_layer_eV_per_A_per_cell": {"HSE06-D3(BJ)": -0.094}, "electrons_moved_up_1e12_per_cm2": {"r²SCAN+rVV10": [0.0]}, "shear_mode_of_rigid_layers_per_cm": {"r²SCAN+rVV10": 21.4, "rev-vdW-DF2": 20.8, "optB86b-vdW": 20.9, "LDA": 21.9}, "breathing_mode_of_rigid_layers_per_cm": {"r²SCAN+rVV10": 29.5, "rev-vdW-DF2": 28.1, "optB86b-vdW": 28.3, "LDA": 26.2}, "gap_eV": {"r²SCAN+rVV10": 1.98, "rev-vdW-DF2": 1.821, "rev-vdW-DF2 with spin–orbit coupling": 1.793, "optB86b-vdW": 1.827, "LDA": 1.799, "HSE06": 2.424}, "valence_and_conduction_edges_against_the_vacuum_above_eV": {"r²SCAN+rVV10": [-5.636, -3.656], "rev-vdW-DF2": [-5.775, -3.954], "rev-vdW-DF2 with spin–orbit coupling": [-5.791, -3.997], "optB86b-vdW": [-5.732, -3.906], "LDA": [-5.746, -3.947], "HSE06": [-5.958, -3.534]}, "their_places": {"r²SCAN+rVV10": ["Γ, with 52% and 48% on the layers from the bottom", "K, with 0% and 100% on the layers from the bottom"], "rev-vdW-DF2 with spin–orbit coupling": ["Γ, with 61% and 39% on the layers from the bottom", "K, with 0% and 100% on the layers from the bottom"], "HSE06": ["Γ, with 34% and 66% on the layers from the bottom", "K, with 0% and 100% on the layers from the bottom"]}}, "second hollow": {"sites": "AbBcBbA CbBaBbC", "energy_over_the_first_hollow_meV_per_cell": {"r²SCAN+rVV10": 44.85, "rev-vdW-DF2": 43.59, "optB86b-vdW": 43.45, "LDA": 45.39, "HSE06-D3(BJ)": 67.85}, "spacing_A": {"r²SCAN+rVV10": 3.127, "rev-vdW-DF2": 3.129, "optB86b-vdW": 3.118, "LDA": 3.19}, "potential's_step_mV": {"r²SCAN+rVV10": -553.6, "rev-vdW-DF2": -545.7, "optB86b-vdW": -542.6, "LDA": -538.0, "HSE06-D3(BJ)": -557.6}, "upward_force_left_on_the_upper_layer_eV_per_A_per_cell": {"HSE06-D3(BJ)": -0.063}, "electrons_moved_up_1e12_per_cm2": {"r²SCAN+rVV10": [0.0]}, "shear_mode_of_rigid_layers_per_cm": {"r²SCAN+rVV10": 7.9, "rev-vdW-DF2": 7.3, "optB86b-vdW": 7.5, "LDA": 5.4}, "breathing_mode_of_rigid_layers_per_cm": {"r²SCAN+rVV10": 25.6, "rev-vdW-DF2": 24.6, "optB86b-vdW": 25.1, "LDA": 19.2}, "gap_eV": {"r²SCAN+rVV10": 1.997, "rev-vdW-DF2": 1.837, "rev-vdW-DF2 with spin–orbit coupling": 1.809, "optB86b-vdW": 1.843, "LDA": 1.82, "HSE06": 2.438}, "valence_and_conduction_edges_against_the_vacuum_above_eV": {"r²SCAN+rVV10": [-5.651, -3.655], "rev-vdW-DF2": [-5.791, -3.954], "rev-vdW-DF2 with spin–orbit coupling": [-5.807, -3.998], "optB86b-vdW": [-5.748, -3.906], "LDA": [-5.767, -3.947], "HSE06": [-5.972, -3.533]}, "their_places": {"r²SCAN+rVV10": ["Γ, with 52% and 48% on the layers from the bottom", "K, with 0% and 100% on the layers from the bottom"], "rev-vdW-DF2 with spin–orbit coupling": ["Γ, with 63% and 37% on the layers from the bottom", "K, with 0% and 100% on the layers from the bottom"], "HSE06": ["Γ, with 30% and 70% on the layers from the bottom", "K, with 0% and 100% on the layers from the bottom"]}}, "bridge": {"sites": "midway between the hollows", "energy_over_the_first_hollow_meV_per_cell": {"r²SCAN+rVV10": 37.26, "LDA": 36.73, "HSE06-D3(BJ)": 56.49}, "spacing_A": {"r²SCAN+rVV10": 3.096, "LDA": 3.113}, "potential's_step_mV": {"r²SCAN+rVV10": -553.6, "LDA": -538.1, "HSE06-D3(BJ)": -557.8}, "upward_force_left_on_the_upper_layer_eV_per_A_per_cell": {"HSE06-D3(BJ)": -0.072}}, "eclipsed": {"sites": "AbBcBbA AcCbCcA", "energy_over_the_first_hollow_meV_per_cell": {"r²SCAN+rVV10": 86.9, "rev-vdW-DF2": 79.74, "optB86b-vdW": 81.17, "LDA": 67.77, "HSE06-D3(BJ)": 125.78}, "spacing_A": {"r²SCAN+rVV10": 3.484, "rev-vdW-DF2": 3.477, "optB86b-vdW": 3.463, "LDA": 3.627}, "potential's_step_mV": {"r²SCAN+rVV10": -553.9, "rev-vdW-DF2": -545.1, "optB86b-vdW": -542.3, "LDA": -538.9, "HSE06-D3(BJ)": -559.3}, "upward_force_left_on_the_upper_layer_eV_per_A_per_cell": {"HSE06-D3(BJ)": -0.065}}}, "sliding_between_the_hollows": {"change_in_the_step_from_the_first_to_the_second_mV": {"r²SCAN+rVV10": 0.5, "rev-vdW-DF2": -0.6, "optB86b-vdW": 0.3, "LDA": -0.1, "HSE06-D3(BJ)": 0.8}, "half_the_change_in_polarisation_pC_per_m": {"r²SCAN+rVV10": 0.002, "rev-vdW-DF2": 0.002, "optB86b-vdW": 0.001, "LDA": 0.001, "HSE06-D3(BJ)": 0.003}, "methods_agree_on_that_change's_sign": "too small to tell", "methods_agree_on_the_lower_hollow": "yes", "barrier_from_the_lower_hollow_meV_per_cell": {"r²SCAN+rVV10": 45.44, "LDA": 45.59}, "barrier_from_the_lower_hollow_meV_per_A2": {"r²SCAN+rVV10": 6.159, "LDA": 6.226}, "barrier_from_the_higher_hollow_meV_per_cell": {"r²SCAN+rVV10": 0.59, "LDA": 0.19}, "largest_shear_stress_out_of_the_lower_hollow_MPa": {"r²SCAN+rVV10": 1289.0, "rev-vdW-DF2": 1208.0, "optB86b-vdW": 1215.0, "LDA": 1298.0}}, "r²SCAN+rVV10_along_the_long_diagonal": {"shift_from_the_eclipsed_stacking_A": [0.0, 0.843, 1.685, 2.106, 2.528, 2.949, 3.37, 4.213], "energy_meV_per_cell": [86.9, 57.05, 0.0, 15.76, 37.26, 45.25, 44.85, 65.73], "spacing_A": [3.484, 3.223, 2.879, 2.961, 3.096, 3.131, 3.127, 3.296], "potential's_step_mV": [-553.9, -553.4, -554.1, -553.7, -553.6, -554.5, -553.6, -552.8]}, "r²SCAN+rVV10_structure_in_the_first_hollow": {"cell_A": [[2.5278, -1.4594, 0.0], [2.5278, 1.4594, 0.0], [0.0, 0.0, 32.0]], "fractional_positions": {"N": "0.0000 0.0000 0.2344; 0.3333 0.3333 0.3037; 0.3333 0.3333 0.3817; 0.0000 0.0000 0.4509; 0.3333 0.3333 0.5408; 0.0000 0.0000 0.6100; 0.0000 0.0000 0.6878; 0.3333 0.3333 0.7656", "Si": "0.3333 0.3333 0.2495; 0.3333 0.3333 0.4359; 0.0000 0.0000 0.5557", "W": "0.6667 0.6667 0.3427; 0.6667 0.6667 0.6490", "Ge": "0.0000 0.0000 0.7456"}}, "run_times": ["r²SCAN+rVV10 relaxation in VASP, 16 runs (7 to 14 atoms): 112 to 1,866 s each on 16 vCPUs (AMD EPYC).", "r²SCAN+rVV10 relaxation in VASP, 6 runs (14 atoms): 871 to 1,612 s each on 32 vCPUs (AMD EPYC, Intel Xeon).", "r²SCAN+rVV10 single point and bands in VASP, 2 runs (14 atoms): 535 to 622 s each on 32 vCPUs (AMD EPYC).", "r²SCAN+rVV10 single points in VASP, 2 runs (14 atoms): 1,187 to 1,458 s each on 16 vCPUs (AMD EPYC, Intel Xeon).", "rev-vdW-DF2 relaxation in VASP, 6 runs (7 atoms): 92 to 386 s each on 8 vCPUs (AMD EPYC).", "rev-vdW-DF2 relaxation in VASP, 12 runs (7 to 14 atoms): 170 to 1,618 s each on 16 vCPUs (AMD EPYC, Intel Xeon).", "rev-vdW-DF2 single point and bands in VASP, 2 runs (14 atoms): 271 to 416 s each on 32 vCPUs (AMD EPYC).", "rev-vdW-DF2 single point and bands with spin–orbit coupling in VASP, 2 runs (14 atoms): 1,549 to 1,806 s each on 32 vCPUs (AMD EPYC, Intel Xeon).", "rev-vdW-DF2 single points in VASP, 2 runs (14 atoms): 435 to 709 s each on 16 vCPUs (AMD EPYC, Intel Xeon).", "optB86b-vdW relaxation in VASP, 6 runs (7 atoms): 65 to 427 s each on 8 vCPUs (AMD EPYC).", "optB86b-vdW relaxation in VASP, 12 runs (7 to 14 atoms): 243 to 1,497 s each on 16 vCPUs (AMD EPYC, Intel Xeon).", "optB86b-vdW single point and bands in VASP, 2 runs (14 atoms): 214 to 320 s each on 32 vCPUs (AMD EPYC).", "optB86b-vdW single points in VASP, 2 runs (14 atoms): 656 to 808 s each on 16 vCPUs (AMD EPYC, Intel Xeon).", "LDA relaxation in VASP, 6 runs (7 atoms): 65 to 341 s each on 8 vCPUs (AMD EPYC).", "LDA relaxation in VASP, 12 runs (7 to 14 atoms): 121 to 1,725 s each on 16 vCPUs (AMD EPYC, Intel Xeon).", "LDA single point and bands in VASP, 2 runs (14 atoms): 137 to 242 s each on 32 vCPUs (AMD EPYC, Intel Xeon).", "LDA single points in VASP, 2 runs (14 atoms): 445 to 643 s each on 16 vCPUs (AMD EPYC, Intel Xeon).", "HSE06-D3(BJ) single point in VASP, 4 runs (14 atoms): 687 to 2,311 s each on 32 vCPUs (AMD EPYC, Intel Xeon).", "r²SCAN+rVV10 single points with spin in VASP, 2 runs (14 atoms): 1,081 to 1,263 s each on 16 vCPUs (Intel Xeon).", "r²SCAN+rVV10 single points of the layers, together and alone, in VASP, 2 runs (14 atoms): 433 to 508 s each on 16 vCPUs (AMD EPYC, Intel Xeon)."]}